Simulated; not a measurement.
{"formula": "Zr3CoSi2", "space_group": "Pnma", "property": "plasma frequency and Fermi velocity", "method": {"name": "r²SCAN", "program": "The DFT code and BoltzTraP2 26.3.1", "known_error": "In our tests on 28 metals, its plasma frequencies missed the measured ones by 13% in the median and were mostly too high, most of all in the magnets Fe and FeSn, at 1.7 and 2.6 times the measured."}, "notes": ["BoltzTraP2 interpolated the bands from 984 irreducible k-points. The sums over the Fermi surface are at 300 K, without spin–orbit coupling. The plasma frequency is Drude's, unscreened. All electrons are taken to have one mean free path λ, which isn't calculated. Correlations that make electrons heavier are left out.", "These are the figures of the magnetic order that is given, and can change much with that order.", "The remaining notes are on the crystal's structure and ground state.", "r²SCAN puts the magnetic metals Cr, Fe and Co too low in energy beside many of their compounds, so one that has been made can seem unstable, most of all where that element is among its competing phases."], "caution": "The crystal's structure or ground state is in some doubt; see the notes after the results.", "structure": {"cell": {"a": 10.597, "b": 3.858, "c": 10.418}, "sites": [["Zr", "4c", 0.0511, 0.25, 0.1233], ["Zr", "4c", 0.2109, 0.25, 0.8062], ["Zr", "4c", 0.3799, 0.25, 0.065], ["Co", "4c", 0.1349, 0.25, 0.3597], ["Si", "4c", 0.3061, 0.25, 0.5025], ["Si", "4c", 0.4763, 0.25, 0.813]], "relaxed_in": "r²SCAN", "starting_structure": "a guess, made by putting other elements into a known structure and scaling its cell"}, "values": {"plasma_frequency_eV": 1.75, "rms_fermi_velocity_1e5_m_per_s": 1.93, "resistivity_times_mean_free_path_1e-16_ohm_m2": 33.6, "lowest_plasma_frequency_eV": 1.27, "highest_plasma_frequency_eV": 2.32, "resistivity_times_mean_free_path_along_best_axis_1e-16_ohm_m2": 20.0, "resistivity_times_mean_free_path_along_worst_axis_1e-16_ohm_m2": 59.4}, "ground_state": {"method": "r²SCAN", "program": "dft", "energy_above_hull_meV_per_atom": 49, "magnetic_order": "antiferromagnetic"}, "notes_on_the_results": {"notes": ["The plasma frequency is 2.32 eV along b, 1.49 along c and 1.27 along a, with a root mean square of 1.75. On their own k-mesh, these sums have 0.56 states per eV and atom at the Fermi level.", "The resistivity times λ is 20.0 × 10⁻¹⁶ Ω m² along b, 44.6 along c and 59.4 along a, with a harmonic mean of 33.6.", "The remaining notes are on the crystal's structure and ground state.", "Only some starts reach its moments, and DFT often gives such a metal moments that the real one lacks, so this one's may not be real."]}, "run_times": {"this_property": ["r²SCAN single point with band energies, 9 runs (24 atoms, 224 k-points, spin-polarised): from 2.4 min (bands at 64 k-points) to 5.9 min (bands at 320 k-points) on 16 vCPUs (Intel Xeon), summing to 39 min.", "BoltzTraP2, band interpolation and Boltzmann transport, 4 runs (24 atoms, 28 bands): from 4 s (64 irreducible k-points) to 12 s (984 irreducible k-points) on 4 vCPUs (AMD EPYC), summing to 25 s.", "Together these used 10 vCPU-hours."]}}